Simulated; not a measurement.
{"formula": "NiPd2Sn6", "space_group": "P2_1/c", "property": "electric field gradients and quadrupole couplings", "method": {"name": "r²SCAN", "program": "dft", "known_error": "In our tests on 74 crystals, 83 quadrupole couplings of various elements lay typically 10% from the measured ones, and within 25% four times in five, though small ones can be far off."}, "notes": ["Spin–orbit coupling is left out, which can move the gradients at and beside Sn. In our tests it moved some heavy elements' by next to nothing, and Bi's in Bi₂Se₃ by over half.", "The remaining notes are on the crystal's structure and ground state.", "r²SCAN puts grey tin, the reference for Sn, about 0.1 eV per atom too far below white tin, the metal (against the real difference in Mehl et al., arXiv:2010.07168). So a metal's formation energy can be about 0.1 eV too high for each Sn atom, as our fit to measured intermetallics also finds, with a wide scatter. That changes its energy above the hull only where elemental Sn is a competing phase."], "caution": "Some of these results are doubtful; see the notes after them.", "values": {"sites": null}, "structure": {"cell": {"a": 6.872, "b": 6.597, "c": 10.763, "beta": 128.32}, "sites": [["Ni", "2a", 0, 0, 0], ["Pd", "4e", 0.2299, 0.1707, 0.7411], ["Sn", "4e", 0.0863, 0.1649, 0.4224], ["Sn", "4e", 0.2865, 0.656, 0.4457], ["Sn", "4e", 0.4051, 0.5464, 0.7789]], "relaxed_in": "r²SCAN", "starting_structure": "a calculated one from the Alexandria database"}, "ground_state": {"method": "r²SCAN", "program": "dft", "energy_above_hull_meV_per_atom": 88, "magnetic_order": "none"}, "notes_on_the_results": {"notes": ["The gradients are for atoms at rest. Vzz is the tensor's principal value of largest size, in 10²¹ V/m², and η its asymmetry. C_Q is the size of eQVzz/h, for ⁶¹Ni, which has spin 3/2 and Q = +162 mb (Stone, IAEA, INDC(NDS)-0833, 2021). A site's number counts its element's sites in the structure's order. None is given as a value, since a gradient at Ni didn't settle.", "The gradient at Ni didn't settle, since its Vzz of about +0.80 changes by 0.22 on a coarser mesh of k-points.", "Vzz at other sites: Pd −2.04, Sn1 −15.8, Sn2 −12.3, Sn3 −16.7.", "At another element's site that isn't called unsure, a coarser mesh of k-points may change the gradient by up to a quarter, or by 0.04 × 10²¹ V/m² where it is small."]}, "run_times": {"this_property": ["r²SCAN single point with electric field gradients, 2 runs (18 atoms): 26 s (240 k-points) and 60 s (490 k-points) on 16 vCPUs (Intel Xeon)."]}}